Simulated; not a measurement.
{"defect": "Mg in place of Ga", "passivant": "H", "place": "0.9 Å into the Al₀.₂₅Ga₀.₇₅N from interface 1, the metal face, (0001), of Al₀.₂₅Ga₀.₇₅N under Si₃N₄", "stack": "Si₃N₄ on the polar faces of Al₀.₂₅Ga₀.₇₅N", "series": ["H beside Mg on the Ga site of Al₀.₂₅Ga₀.₇₅N in a stack of Si₃N₄ on the polar faces of Al₀.₂₅Ga₀.₇₅N, by its depth at interface 1, the metal face, (0001), of Al₀.₂₅Ga₀.₇₅N under Si₃N₄"], "model": "The clean cell has 292 atoms and is 11.5 × 11.5 Å in the plane. It repeats 12 Å of Al₀.₂₅Ga₀.₇₅N and 11 Å of amorphous Si₃N₄, with no vacuum. In the plane the Al₀.₂₅Ga₀.₇₅N has r²SCAN's lattice constant of GaN (a = 3.184 Å). About a quarter of each plane's cations are Al, at random, but its band edges are an ordered alloy's. The film is one small network of about 3.0 g/cm³, which stands in for the glass. 10% of its atoms are H, which its band edges and permittivity leave out. Interface 1 has ten Ga–N and three Al–N bonds to the film. Interface 2 has seven N–Si bonds to the film, with three threefold N atoms left unbonded to it. Both faces' bonding was chosen by counting electrons, to fill every bond and to offset the crystal's polarisation. In r²SCAN the highest filled level, which lies mostly on N in the film, is 0.5 eV over the channel's valence edge. The cell has one twofold N atom, five fourfold N atoms and one fivefold Si atom. The cell has the bonds of a model of Si₃N₄ on the polar faces of GaN. That is one of 48 networks that were annealed by switching bonds under a model of springs, with 21 H atoms on chosen sorts of site. The learned potential PET-MAD relaxed the lowest, and r²SCAN chose among eight for a low energy, a clean gap, a small field in the channel and a usual density. The cell was aged until 47 anneals and pushes with PET-MAD proposed nothing that r²SCAN put 0.01 eV lower. r²SCAN then relaxed its atoms and its period. A real interface has many local structures, and this is only one.", "method": "Plane-wave PAW DFT in our DFT code, with waves that fade out about a cutoff of 510 eV and end at 561, the one k-point (¼, ¼, ¼) and 0.01 eV of Gaussian smearing. The meta-GGA r²SCAN and the screened hybrid HSE06 each relaxed all the atoms, at a fixed lattice. The learned potential PET-MAD, which knows no charge, relaxed 54 starts of the bare defect and 110 with the passivant, and proposed their forms. Rough neutral single points, and then the relaxed states' orbitals, suggested which charges could be stable with the Fermi level between about 0.0 and 5.2 eV on HSE06's scale below. No charge past ±4 was tried, nor past ±2 in a cell that differs from the clean one only by an O atom or an added H. r²SCAN relaxed the likeliest forms, and any that were built by rule, with the charge +3, +2, +1, 0 or −1 when bare and +2, +1 or 0 with the passivant. In each charge that the bare defect or the passivated one held, it also relaxed any new form among the lowest two that another learned potential found from those forms and 32 or more distortions. For the bare and the passivated defect that search had two rounds, whose starts and forms are counted together, repeats included. The second had more and other distortions, and handed up to twice as many forms to r²SCAN. HSE06 relaxed the lowest of them, and further starts. Each charge's lowest state was then solved again with a free spin and a search for lower electronic states. A charge counts only if it stays at the defect, and its periodic images are removed by this study's own solution of Komsa and Pasquarello's model for layered dielectrics. The single points are only of the charges that HSE06 holds. So small a cell can't show a shallow level. A layer's band edges are calculated apart, in the same functional on a k-mesh, and lined up by the potential at its inner atoms. They are the bulk material's, and lack a thin layer's confinement, though a monolayer's are those of the lone sheet. A crystal's have r²SCAN's shift from spin–orbit coupling, which nothing else has, and a glass's lie in the tails of its bands. No energy has vibrations or temperature.", "known_errors": "Against 10 measured activation energies of H₂'s reaction with dangling bonds and of the H's loss, with zero-point terms, HSE06 was 0.35 eV off on average (16% of their size). That missed our marks, but beat predicting no change between like cases. The others' mean misses were: HISS 0.36 eV (17%), r²SCAN 0.39 eV (18%). At the Si and Ge of a channel, its barriers counted from H₂ in the gas were on average 0.33 eV too low (21%), and its energies to free an H atom 0.48 eV too high (18%). Some of the measured barriers count from H₂ dissolved in the oxide, which could move that first error by 0.1 eV (6%) either way. Those are all in Si, SiGe, SiC or SiO₂, and no other material's, passivant's or step's energy was checked. r²SCAN's anharmonic X–H stretches were on average 2.6% from 12 measured ones, some of them on free surfaces. That failed our check, as it did no better between like cases than predicting no change. Against 10 measured levels of dangling bonds at Si and SiC under SiO₂, HSE06 was 0.58 eV off on average (28% of the gap). That failed our check, as it did no better between like cases than predicting no change. On Si its +1/0 levels were on average 0.31 eV too low (28%), and its 0/−1 levels 0.13 eV too high (12%). On SiC those of a C adatom over a second-layer C, which may not be the measured centre, were 2.01 eV too high (62%). On the hollow site, which was tried afterwards, its +1/0 level was 0.43 eV too low (13%), and its 0/−1 level 0.92 eV too high (28%). Against 46 measured levels of main-group defects in bulk crystals, placed in the middle of such stacks' channels, HSE06 gave a value for 43, and was 0.13 eV off on average (7% of the gap). That missed our marks, but beat predicting no change between like cases. Against 24 measured levels of transition metals placed likewise, HSE06 was 0.18 eV off on average (13% of the gap). That passed our check. Against 9 measured levels in insulators, which are less surely assigned, HSE06 gave a value for 7, and was 0.54 eV off on average (8% of the insulator's calculated gap), mostly too low. That missed our marks, but beat predicting no change between like cases. Against 36 measured valence offsets at insulators, HSE06 was 0.73 eV off on average (36% of their size), mostly too low. That missed our marks, but beat predicting no change between like cases. HSE06's isotropic hyperfine couplings were a median of 22% from 9 measured ones. That missed our marks, but beat predicting no change between like cases. This stack's HSE06 barrier for holes from Al₀.₂₅Ga₀.₇₅N into amorphous Si₃N₄, at its (0001) face, is 0.83 eV (19% of the latter layer's calculated gap) under one laboratory's measurement. This stack's HSE06 barrier for electrons from Al₀.₂₅Ga₀.₇₅N into amorphous Si₃N₄, at its (0001) face, is 0.70 eV (94%) over one laboratory's measurement. At the nitride's K centre (a dangling bond on Si with three N behind it), HSE06 had the neutral's spin on that Si, as measured, at 6 of 6 sites, and the measured negative U at 2 of 6 sites (with no value at 1). The mean of its two levels was 1.22 eV too low (27% of the gap). This is no independent check. A 4×4 k-mesh moved r²SCAN's formation energies of seven defects by up to 0.03 eV (about 1%) in a stack on Si that is 12 Å wide, and a Si vacancy's by 0.18 eV (about 5%) in one of 11 Å. The search for forms had one round unless the method says two, and it can miss a lower one, above all in a glass. After one round, a harder search put some charge over 0.1 eV lower in r²SCAN in 18 of 70 random defects, by 0.55 eV on average (19% of those formation energies) and up to 1.3. After two, a third round did so in 8 of 50 others, by 0.47 eV on average (23% of those formation energies) and up to 1.0. A state with fewer than two unpaired electrons had our DFT code's light search for lower electronic states, and its standard one lowered none of 180 such states. In 139 defects, VASP's r²SCAN levels on the same structures differed by 0.02 eV on average (0.8% of the first layer's HSE06 gap). In 73 cases drawn at random, a wider search from another seed found a passivated form over 0.1 eV lower in r²SCAN for 21, by up to 3.44 eV (74% of its binding energy). In 69 cases, VASP's r²SCAN binding energy on the same structures differed by 0.03 eV on average (0.5%).", "notes": ["The lone interstitial: In HSE06's charge +1 it brings the new bonds N5–Al50 and N65–H293. In HSE06's charge −1 it brings the new bonds Al50–H293, Al51–H293 and Al56–H293.", "In HSE06 the valence band of amorphous Si₃N₄ reaches into the gap of Al₀.₂₅Ga₀.₇₅N, to 0.74 eV, so a level or a Fermi level under that lies in that band.", "Bare: In HSE06's charge +1 the stack's own anions have bonded to each other (N243–N253), which takes two holes. A level that makes such a bond may be the stack's own, and the search reaches it beside only some defects.", "With the passivant: Other charges were tried only in r²SCAN, which gave none that HSE06 took up. This cell can't show a shallow level.", "With the passivant: In charge 0 it lies 0.4 Å into the amorphous Si₃N₄ from interface 1, the metal face, (0001), of Al₀.₂₅Ga₀.₇₅N under Si₃N₄."], "conventions": "Edges, levels and orbitals count from each functional's own valence edge of Al₀.₂₅Ga₀.₇₅N, where that layer comes nearest to the bare defect, though a lone interstitial inside that layer counts from the edge at its own place. A built-in field makes that edge vary with depth, which moves any energy that changes the charge. A binding energy is what it takes to remove the passivant, and a reaction energy is negative where passivation gives energy off. An energy at an edge or at mid-gap has the Fermi level there in Al₀.₂₅Ga₀.₇₅N, and each defect in its lowest held charge. Atoms keep their numbers in the clean stack, added ones follow those, and z runs across the layers. Each near atom is at its periodic image nearest the defect, so a bond may cross the cell's edge. An IAO charge is an atom's charge in our DFT code's intrinsic atomic orbitals.", "band_edges_eV": {"HSE06": {"Al₀.₂₅Ga₀.₇₅N": {"valence": 0.0, "conduction": 3.72}, "amorphous Si₃N₄": {"valence": 0.74, "conduction": 5.19}}, "HISS": {"Al₀.₂₅Ga₀.₇₅N": {"valence": 0.0, "conduction": 4.6}, "amorphous Si₃N₄": {"valence": 0.67, "conduction": 5.95}}, "TASK": {"Al₀.₂₅Ga₀.₇₅N": {"valence": 0.0, "conduction": 3.68}, "amorphous Si₃N₄": {"valence": 0.83, "conduction": 5.34}}, "r²SCAN": {"Al₀.₂₅Ga₀.₇₅N": {"valence": 0.0, "conduction": 2.9}, "amorphous Si₃N₄": {"valence": 0.8, "conduction": 4.36}}, "G₀W₀ from HSE06, in the bulk crystal, on HSE06's scale, with no like correction to the defect's levels": {"known_error": "G₀W₀'s edges aren't shown to be better than the hybrids'. It has no vertex terms or vibrations, its gap of Si is 1.41 eV, or 26% over the 1.12 measured at room temperature, and a start from r²SCAN made seven crystals' gaps 6 to 15% narrower.", "Al₀.₂₅Ga₀.₇₅N": {"valence": -0.83, "conduction": 3.66}}}, "binding_energy_eV": {"against a free H atom": {"with both in charge 0": {"HSE06": 4.71, "HISS": 4.83, "r²SCAN": 4.59}, "at the valence edge": {"HSE06": 4.32, "HISS": 4.09, "r²SCAN": 4.59}, "at mid-gap": {"HSE06": 4.06, "HISS": 4.15, "r²SCAN": 3.9}, "at the conduction edge": {"HSE06": 2.2, "HISS": 1.85, "r²SCAN": 2.45}}, "against interstitial H, as found at one place 5.8 Å into the Al₀.₂₅Ga₀.₇₅N": {"at the valence edge, where HSE06 gives that the charge +1": {"HSE06": 0.29, "r²SCAN": 1.15}, "at mid-gap, where HSE06 gives that the charge +1": {"HSE06": 1.89, "r²SCAN": 1.92}, "at the conduction edge, where HSE06 gives that the charge −1": {"HSE06": 0.97, "r²SCAN": 1.4}}}, "reaction_energy_at_mid-gap_eV": {"exchanging atoms with H₂ molecules": {"HSE06": -1.8, "HISS": -1.89, "r²SCAN": -1.57}}, "effect on the gap of Al₀.₂₅Ga₀.₇₅N": {"bare, it has a deep level in the gap; with the passivant, it is neutral across the gap": ["HSE06", "HISS", "r²SCAN"]}, "lowest_held_charges_as_the_Fermi_level_rises_through_that_gap": {"bare": {"HSE06": ["+1", "0", "−1"], "HISS": ["+1", "0", "−1"], "TASK": ["0", "−1"], "r²SCAN": ["0", "−1"]}, "passivated": {"HSE06": ["0"], "HISS": ["0"], "r²SCAN": ["0"]}}, "charge_transition_levels_eV": {"bare": {"+1/0": {"HSE06": 0.4, "HISS": 0.74, "TASK": -0.57}, "0/−1": {"HSE06": 1.21, "HISS": 1.62, "TASK": 0.66, "r²SCAN": 0.77}}, "passivated": "No deep level was found."}, "agreement_of_the_functionals": {"spread_of_the_binding_energy_at_mid-gap": "0.25 eV, or 6% of HSE06's binding energy", "all_give_the_reaction_with_the_elements_one_sign": true, "all_give_one_effect_on_the_gap": true}, "bare_at_mid-gap_in_HSE06": [{"charge": "−1", "net_spin_moment_mu_B": 0, "atoms": [{"atom": "Mg293", "bonds_angstrom": {"N253": 1.987, "N135": 2.04, "N133": 2.042, "N123": 2.06}, "bond_angles_degrees": [103.8, 105.0, 109.1, 110.5, 113.6, 114.2], "iao_charge": 1.62}], "new_bonds_angstrom": {"N123–Mg293": 2.06, "N133–Mg293": 2.04, "N135–Mg293": 2.04, "N253–Mg293": 1.99}, "largest_move_of_a_host_atom_angstrom": {"within 5 Å": 0.11, "beyond": 0.05}, "included_correction_for_periodic_images_eV": 0.11}], "passivated_in_HSE06": [{"charge": "0", "net_spin_moment_mu_B": 0, "atoms": [{"atom": "Mg293", "bonds_angstrom": {"N133": 2.016, "N123": 2.028, "N135": 2.029, "N253": 2.081}, "bond_angles_degrees": [99.6, 103.7, 107.4, 113.3, 115.3, 115.5], "iao_charge": 1.62}, {"atom": "H294", "bonds_angstrom": {"N253": 1.02}, "iao_charge": 0.3}], "new_bonds_angstrom": {"N123–Mg293": 2.03, "N133–Mg293": 2.02, "N135–Mg293": 2.03, "N253–Mg293": 2.08, "N253–H294": 1.02}, "largest_move_of_a_host_atom_angstrom": {"within 5 Å": 0.11, "beyond": 0.07}, "included_correction_for_periodic_images_eV": -0.01, "near_atoms_angstrom": {"N253": [-0.15, -0.49, 0.87], "H294": [0.05, 0.45, 1.21], "Mg293": [-0.05, -0.45, -1.21], "N135": [0.42, 1.51, -1.48], "Si211": [1.16, -1.56, 1.45], "Si198": [-1.82, -0.94, 1.33], "N133": [-1.9, -0.98, -1.79], "N123": [1.38, -1.77, -1.77], "H156": [-0.86, 2.68, 1.66], "N240": [2.88, 1.48, 1.12], "N262": [-1.7, -0.47, 3.02], "N275": [0.93, -1.56, 3.18], "N242": [0.52, 2.29, 2.82], "Ga120": [0.41, 1.37, -3.49], "Si229": [2.23, 2.27, 2.42], "Si225": [-0.36, -0.77, 4.06], "N104": [-0.05, -0.43, -4.19], "Ga118": [-1.86, -0.98, -3.67], "Ga108": [1.3, -1.75, -3.67]}}], "hydrogen's_vibrations_in_r²SCAN": {"charge": "0", "stretches_with_only_that_bond's_atoms_moving_per_cm": [{"bond": "N253–H294", "length_angstrom": 1.023, "with_H": {"harmonic": 3396, "anharmonic_fundamental": 3237}, "with_D": {"harmonic": 2481, "anharmonic_fundamental": 2396}}], "harmonic_modes_of_its_H_with_all_other_atoms_held_per_cm": [810, 1109, 3291], "their_zero_point_energy_eV": {"H": 0.323, "D": 0.228}}, "higher_forms_with_the_passivant": {"charge 0": {"r²SCAN": [{"eV_higher": 0.38, "net_spin_moment_mu_B": 0, "new_bonds_angstrom": {"N123–Mg293": 2.05, "N133–Mg293": 2.04, "N135–Mg293": 2.03, "N243–H294": 1.03, "N253–Mg293": 1.99}}, {"eV_higher": 1.08, "net_spin_moment_mu_B": 0, "new_bonds_angstrom": {"N123–Mg293": 2.05, "N133–Mg293": 2.04, "N135–Mg293": 2.04, "N238–H294": 1.02, "N253–Mg293": 1.99}}, {"eV_higher": 1.29, "net_spin_moment_mu_B": 0, "new_bonds_angstrom": {"N123–Mg293": 2.0, "N133–Mg293": 1.99, "N135–H294": 1.06, "N253–Mg293": 2.03, "Mg293–H294": 1.91}, "broken_bonds_angstrom": {"Ga120–N135": 2.57}}, {"eV_higher": 1.39, "net_spin_moment_mu_B": 0, "new_bonds_angstrom": {"N123–Mg293": 2.05, "N133–Mg293": 2.03, "N135–Mg293": 2.12, "N135–H294": 1.02, "N253–Mg293": 1.99}}, {"eV_higher": 1.85, "net_spin_moment_mu_B": 0, "new_bonds_angstrom": {"N123–H294": 1.02, "N133–Mg293": 2.02, "N135–Mg293": 1.94, "N253–Mg293": 1.91, "Mg293–H294": 1.85}}, {"eV_higher": 2.01, "net_spin_moment_mu_B": 0, "new_bonds_angstrom": {"N123–Mg293": 2.07, "N126–H294": 1.01, "N133–Mg293": 2.05, "N135–Mg293": 2.05, "Ga142–H159": 1.77, "N253–Mg293": 1.99}, "broken_bonds_angstrom": {"N126–Ga142": 3.02}}]}}, "charges_tried_and_not_held_with_the_passivant": {"r²SCAN": {"+2": "a hole lay in the stack's own filled states, wholly or in part"}}, "run_times": ["r²SCAN relaxation in our DFT code, 25 runs (292 to 293 atoms): 58 to 549 s each on 16 vCPUs (AMD EPYC, Intel Xeon).", "search of the defect's forms with the learned potential PET-MAD, 6 runs (292 to 293 atoms): 176 to 617 s each on 16 vCPUs (AMD EPYC, Intel Xeon).", "r²SCAN single point with a search for lower states in our DFT code, 4 runs (292 to 293 atoms): 136 to 545 s each on 16 vCPUs (AMD EPYC, Intel Xeon).", "r²SCAN rough single points on the proposed forms in our DFT code, 13 runs (292 to 293 atoms): 57 to 198 s each on 16 vCPUs (AMD EPYC, AMD EPYC 9755, Intel Xeon, Intel Xeon 6975P-C).", "r²SCAN relaxation in our DFT code, 35 runs (292 to 293 atoms): 11 to 50 s each on one H100.", "relaxations with a learned potential, and not DFT, 15 runs (292 to 293 atoms): 7 to 19 s each on one shared H100.", "r²SCAN single point with a search for lower states in our DFT code, 5 runs (292 to 293 atoms): 13 to 19 s each on one H100.", "HSE06 relaxation in our DFT code (292 atoms): 342 s on 16 vCPUs (AMD EPYC).", "HSE06 single point with a search for lower states in our DFT code, 4 runs (292 to 293 atoms): 33 to 58 s each on one H200.", "HSE06 relaxation in our DFT code, 4 runs (292 to 293 atoms): 22 to 47 s each on one H100.", "HSE06 single point with a search for lower states in our DFT code, 4 runs (292 to 293 atoms): 37 to 48 s each on one H100.", "HISS single point with a search for lower states in our DFT code, 4 runs (292 to 293 atoms): 51 to 81 s each on one H100.", "HISS single point with a search for lower states in our DFT code (292 atoms): 59 s on one H200.", "TASK single point with a search for lower states in our DFT code, 3 runs (292 atoms): 13 to 17 s each on one H100.", "TASK single point with a search for lower states in our DFT code (292 atoms): 134 s on 16 vCPUs (AMD EPYC).", "r²SCAN displacements of hydrogen in our DFT code (293 atoms): 612 s on 16 vCPUs (Intel Xeon 6975P-C).", "HSE06 relaxation in our DFT code, 5 runs (293 atoms): 14 to 27 s each on one H200."]}